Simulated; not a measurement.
{"formula": "Ba12PdAu5", "space_group": "C2/m", "property": "magnetic ground state among collinear orders", "method": {"name": "r²SCAN+rVV10", "program": "dft", "known_error": "On metals with no moment on V to Ni or in an f shell in our tests, it told rightly whether a magnet has a net moment or is an antiferromagnet in 4 of 7, gave moments to 7 of 18 that have no magnetic order, and made weak magnets' moments several times too large. Its competing phases and elements may have used any of our builds. Put on one zero, their energies agreed within 0.13 meV per atom in nine of ten, but about one magnetic run in fifty ended in another state."}, "notes": ["The values with spin–orbit coupling rest on a further run, with no atom moved and the spins started along c. All the others leave it out.", "The polarisation is averaged over about 0.1 eV."], "caution": "Some of these results are doubtful; see the notes after them.", "values": {"magnetic_order": "ferromagnetic", "kind_of_order_is_decided_in_this_method": true, "net_moment_μB_per_formula_unit": 1.07, "magnetisation_T": 0.015, "spin_polarisation_at_fermi_level_percent": 15, "with_spin_orbit": {"net_spin_moment_μB_per_formula_unit": 0.46}, "without_it_on_the_same_k_points": {"net_spin_moment_μB_per_formula_unit": 0.21}, "list_of_orders": [{"order": "parallel spins", "energy_meV_per_magnetic_atom": 0}, {"order": "parallel spins with another filling of the orbitals", "energy_meV_per_magnetic_atom": 6.0}, {"order": "no moments", "energy_meV_per_magnetic_atom": 21}]}, "structure": {"cell": {"a": 8.116, "b": 14.055, "c": 15.21, "beta": 100.22}, "sites": [["Ba", "4i", 0.127, 0, 0.3812], ["Ba", "4i", 0.2853, 0, 0.8832], ["Ba", "8j", 0.1265, 0.3335, 0.3788], ["Ba", "8j", 0.201, 0.1621, 0.1168], ["Pd", "2a", 0, 0, 0], ["Au", "2d", 0, 0.5, 0.5], ["Au", "4g", 0, 0.3333, 0], ["Au", "4h", 0, 0.1676, 0.5]], "relaxed_in": "r²SCAN+rVV10", "starting_structure": "a calculated one from the Alexandria database"}, "ground_state": {"method": "r²SCAN+rVV10", "program": "dft", "energy_above_hull_meV_per_atom": 17}, "notes_on_the_results": {"notes": ["By their coarse meshes of k-points, the list's energies can be several meV off.", "The moment lies between the atoms. DFT often gives a metal weak moments that the real one lacks, so this one's may not be real.", "This is the lowest state found from ten collinear starts. The list's distances and energies, per magnetic atom, are from rougher runs with fewer k-points, on the structure relaxed from parallel spins. With the two compared states relaxed and with the full k-points, the best other state lies 10.5 meV per magnetic atom higher. Most of the moment lies outside the spheres of the atoms that count as magnetic, so these energies aren't couplings between those atoms' spins. The atoms that count as magnetic here are all of the Pd and 2/5 of the Au.", "Its states at the Fermi level have no value with spin–orbit coupling, since the ground state and the further runs with it and without it don't all have the same net moment, which may or may not be the coupling's doing."]}}